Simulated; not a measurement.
{"formula": "C2H3CuO2", "space_group": "P2_1/m", "property": "electric field gradients and quadrupole couplings", "method": {"name": "r²SCAN+rVV10", "program": "dft", "known_error": "In our tests on 74 crystals, 83 quadrupole couplings of various elements lay typically 10% from the measured ones, and within 25% four times in five, though small ones can be far off."}, "notes": ["The gradients are for atoms at rest. Vzz is the tensor's principal value of largest size. A coupling is the size of eQVzz/h, for the isotope's tabulated quadrupole moment Q (Stone, IAEA, INDC(NDS)-0833, 2021). A site's number counts its element's sites in the structure's order.", "Our tests had no ²H. Where water or a CH₃, NH₃ or NH₄ group turns, a measured coupling is an average, and can be far smaller.", "The remaining notes are on the crystal's structure and ground state.", "r²SCAN binds monovalent Cu in oxides too weakly against divalent Cu and the metal, by about 0.1 eV for each Cu atom in our test against measurement. So it makes Cu₂O unstable against CuO and Cu, though the real one is stable.", "r²SCAN+rVV10 puts Cu's and Ag's filled d levels too high, so such a compound's gap is typically 0.6 to 1.1 eV too narrow, and can close."], "caution": "Some of these results are doubtful; see the notes after them.", "values": {"sites": {"Cu1": {"Vzz_1e21_V_per_m2": 9.3, "asymmetry": 0.16, "Vzz_axis": "along b", "isotope": "63Cu", "quadrupole_coupling_size_MHz": 49.5, "highest_NQR_line_MHz": 24.8}, "Cu2": {"Vzz_1e21_V_per_m2": 8.33, "asymmetry": 0.74, "Vzz_axis": "along b", "isotope": "63Cu", "quadrupole_coupling_size_MHz": 44.3, "highest_NQR_line_MHz": 24.1}, "H1": {"Vzz_1e21_V_per_m2": 2.79, "asymmetry": 0.02, "isotope": "2H", "quadrupole_coupling_size_MHz": 0.193, "highest_NQR_line_MHz": 0.146}, "H2": {"Vzz_1e21_V_per_m2": 2.86, "asymmetry": 0.02, "isotope": "2H", "quadrupole_coupling_size_MHz": 0.198, "highest_NQR_line_MHz": 0.149}, "H3": {"Vzz_1e21_V_per_m2": 2.87, "asymmetry": 0.02, "isotope": "2H", "quadrupole_coupling_size_MHz": 0.198, "highest_NQR_line_MHz": 0.15}, "H4": {"Vzz_1e21_V_per_m2": 2.71, "asymmetry": 0.04, "isotope": "2H", "quadrupole_coupling_size_MHz": 0.188, "highest_NQR_line_MHz": 0.143}, "C1": {"Vzz_1e21_V_per_m2": 3.77, "asymmetry": 0.57}, "C2": {"Vzz_1e21_V_per_m2": 0.84, "asymmetry": 0.73}, "C3": {"Vzz_1e21_V_per_m2": 1.05, "asymmetry": 0.03}, "C4": {"Vzz_1e21_V_per_m2": 3.75, "asymmetry": 0.63}, "O1": {"Vzz_1e21_V_per_m2": 10.4, "asymmetry": 0.86, "isotope": "17O", "quadrupole_coupling_size_MHz": 6.41, "highest_NQR_line_MHz": 1.74}, "O2": {"Vzz_1e21_V_per_m2": 10.4, "asymmetry": 0.72, "isotope": "17O", "quadrupole_coupling_size_MHz": 6.43, "highest_NQR_line_MHz": 1.78}, "O3": {"Vzz_1e21_V_per_m2": 10.4, "asymmetry": 0.92, "isotope": "17O", "quadrupole_coupling_size_MHz": 6.45, "highest_NQR_line_MHz": 1.73}, "O4": {"Vzz_1e21_V_per_m2": -10.9, "asymmetry": 0.86, "isotope": "17O", "quadrupole_coupling_size_MHz": 6.75, "highest_NQR_line_MHz": 1.82}}}, "structure": {"cell": {"a": 5.136, "b": 5.762, "c": 9.839, "beta": 92.63}, "sites": [["Cu", "2e", 0.0875, 0.25, 0.0405], ["Cu", "2e", 0.6618, 0.25, 0.9171], ["H", "2e", 0.4051, 0.25, 0.6259], ["H", "2e", 0.6399, 0.25, 0.4188], ["H", "4f", 0.1264, 0.0977, 0.559], ["H", "4f", 0.3811, 0.0984, 0.3287], ["C", "2e", 0.0741, 0.25, 0.7518], ["C", "2e", 0.1938, 0.25, 0.6161], ["C", "2e", 0.5088, 0.25, 0.3289], ["C", "2e", 0.6546, 0.25, 0.2008], ["O", "2e", 0.2226, 0.25, 0.8585], ["O", "2e", 0.5145, 0.25, 0.0899], ["O", "2e", 0.8277, 0.25, 0.7517], ["O", "2e", 0.9, 0.25, 0.2057]], "relaxed_in": "r²SCAN+rVV10", "starting_structure": "a measured one from the Crystallography Open Database"}, "ground_state": {"method": "r²SCAN+rVV10", "program": "dft", "energy_above_hull_meV_per_atom": 153, "magnetic_order": "none"}, "notes_on_the_results": {"notes": ["By Löwdin's projections, Cu1's d orbitals hold 9.74 electrons, and dxy + dx²−y² − (dxz + dyz)/2 − dz² is −0.05, with z along the axis of Vzz; Cu2's d orbitals hold 9.72 electrons, and dxy + dx²−y² − (dxz + dyz)/2 − dz² is −0.10, with z along the axis of Vzz. These counts move charge from anions to cations, so they compare only between sites with like neighbours, and to about 0.03 electron. A positive imbalance makes Vzz more positive, but uneven p orbitals, which aren't counted, often outweigh it.", "Where the asymmetry is near 1, Vzz's sign and axis say little.", "The remaining notes are on the crystal's structure and ground state.", "Its volume ends 8% smaller and its cell's b ends 7% shorter than in the measured structure from which it began. The calculation leaves out thermal and zero-point expansion."]}, "run_times": {"this_property": ["r²SCAN+rVV10 single point with electric field gradients (32 atoms, 140 k-points): 13 s on 16 vCPUs (AMD EPYC).", "r²SCAN+rVV10 single point (32 atoms, 140 k-points): 14 s on 16 vCPUs (AMD EPYC).", "Together these used 7.2 vCPU-minutes."]}}